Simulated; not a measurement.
{"formula": "NaBa3TaO6", "space_group": "R-3c", "property": "doping limits", "method": {"name": "r²SCAN supercells of the charged native defects, at one k-point, corrected for their size, and set against HSE06's band edges", "program": "VASP 6.6.1, with our DFT code for the band edges and the permittivity, and pydefect 0.10.1 for the correction", "known_error": "Where two crystals' limits differed by 0.75 eV or more, the one with the lower value had reached the higher measured carrier density in 26 of 26 p-type pairs, mostly against three oxides, and 36 of 47 n-type ones, and in wide gaps the limits can be too hopeful by 0.7 eV or more."}, "notes": ["The limits are from vacancies of Na, Ba, Ta and O; interstitial Na, Ba, Ta and O; the antisites O on Na, O on Ba, O on Ta, Na on O, Ba on O, Ba on Na, Ta on O, Ta on Na, Ta on Ba, Na on Ba and Na on Ta. Net charges are in brackets, with any spin. With its electrons paired, each is taken at its usual charges, or, if it has none, at growing charges of both signs, up to one that is too great for it, and beyond 4 only as far as its ions' full charges lead. Unpaired electrons are tried where one of those states has a level for them. A listed state needn't be the defect's stable one anywhere in the gap, and at a high charge may include carriers that the host traps beside it. The supercell has 66 atoms, and its images lie 10.3 Å apart. There, at one mean-value k-point, away from Γ, VASP relaxed 95 defect structures with PBEsol, and then, with r²SCAN, each defect's best at each charge that it held. A relaxation stops, often at its first step in the second functional, once it is predicted to gain under 4 meV more in the first or 8 meV in the second, and that gain is counted. One that runs out of steps may have up to 50 meV left. The size correction (after Kumagai and Oba) uses a static permittivity of 15 to 22 by axis.", "A limit is the Fermi level at which the first of these native defects costs nothing, and says nothing of whether a dopant dissolves or is shallow.", "The remaining notes are on the crystal's structure and ground state.", "In a wide-gap oxide of Ti, V, Nb, Ta, Mo or W, the gap in r²SCAN is typically 0 to 15% below the measured edge of absorption, by our tests."], "structure": {"cell": {"a": 10.296, "c": 11.936}, "sites": [["Na", "6a", 0, 0, 0.25], ["Ba", "18e", 0.3513, 0, 0.25], ["Ta", "6b", 0, 0, 0], ["O", "36f", 0.0202, 0.1683, 0.4021]], "relaxed_in": "r²SCAN", "starting_structure": "a calculated one from the Materials Project"}, "values": {"host_band_gap_eV": 4.92, "p_type_limit_above_valence_band_eV": 0.82, "n_type_limit_below_conduction_band_eV": 0.14, "growth_for_these_limits": "the best for each doping"}, "ground_state": {"method": "r²SCAN", "program": "our DFT code", "energy_above_hull_meV_per_atom": 0, "magnetic_order": "none"}, "notes_on_the_results": {"notes": ["Aligned by the mean electrostatic potential, HSE06's valence-band top lies 0.72 eV below r²SCAN's, and its conduction-band bottom 0.35 eV above r²SCAN's, whose gap is 3.85 eV with the supercell's settings. These values leave out spin–orbit coupling, which hardly changes the ground state's gap. HSE06 can make a gap this wide too narrow, and both limits too hopeful. In our tests the limits were up to 0.7 eV too hopeful in main-group oxides and nitrides, and the gaps fell shortest in salts, while those of titanates and a tantalate were about right. The chemical potentials are bounded by the crystal's competing phases, calculated in our DFT code with r²SCAN at 0 K, and by O₂ at 1000 K and 1 bar, with free energies from CODATA and the NIST-JANAF tables. Any lower form of its own formula is ignored.", "p-type limit: 0.82 eV, counted from the valence-band top into the gap. With the Fermi level there, the O vacancy (2+) costs nothing. This is in the growth that favours p-type doping most, with chemical potentials, counted from the elements at 0 K, of −1.48 eV for Na, −4.42 eV for Ba, −11.50 eV for Ta and −1.10 eV for O, in equilibrium with O₂ gas at 1000 K and 1 bar, solid BaO from the Materials Project and solid Na₂O from the Materials Project.", "In that growth, with the Fermi level at the valence-band top, the formation energies, in the order in which the donors would pin it, are −1.64 eV for the O vacancy (2+), −1.65 eV for Na on O (3+), −0.43 eV for interstitial Na (+), −1.64 eV for Ta on Na (4+), −0.51 eV for Ba on O (4+), −0.38 eV for Ta on Ba (3+), 0.56 eV for interstitial Ta (5+), 0.82 eV for interstitial Ta (6+, spin 1/2), 0.17 eV for Ba on Na (+), 0.82 eV for interstitial Ba (2+), 2.91 eV for Ta on O (7+), 1.59 eV for Ta on Na (3+, spin 1/2), 1.22 eV for Na on O (2+, spin 1/2), 2.25 eV for Ba on O (3+, spin 1/2), 5.12 eV for Ta on O (6+, spin 1/2), 4.08 eV for interstitial Ta (4+, spin 1/2), 2.28 eV for O on Na (2+, spin 1/2), 6.80 eV for Ta on O (5+), 1.43 eV for the O vacancy (+, spin 1/2), 9.63 eV for Ta on O (4+, spin 1/2), 2.94 eV for O on Na (+), 5.98 eV for Ba on O (2+), 4.02 eV for O on Ba (+, spin 1/2), 4.46 eV for O on Ta (+, spin 2), 13.46 eV for Ta on O (3+), 6.28 eV for Na on O (+), 16.85 eV for Ta on O (2+, spin 3/2) and 20.51 eV for Ta on O (+, spin 1). Where a defect costs more at a greater charge, by these energies it never takes that charge with the Fermi level in the gap. Around the O vacancy (2+), its nearest Ta (at first 2.01 Å away) moves about 0.2 Å outwards, and its nearest Na (at first 2.45 Å away) moves about 0.15 Å outwards.", "n-type limit: 0.14 eV, counted from the conduction-band bottom into the gap. With the Fermi level there, the Na vacancy (−) costs nothing. By HSE06's edges that is too near the edge to tell whether n-type doping is hindered. This is in the growth that favours n-type doping most, with chemical potentials, counted from the elements at 0 K, of 0.00 eV for Na, −0.16 eV for Ba, 0.00 eV for Ta and −5.40 eV for O, in equilibrium with elemental Na, elemental Ta and solid NaBa₂O from the Materials Project.", "In that growth, with the Fermi level at the conduction-band bottom, the formation energies, in the order in which the acceptors would pin it, are −0.14 eV for the Na vacancy (−), 0.24 eV for Na on Ta (4−), 0.35 eV for the Ba vacancy (2−), 0.23 eV for Na on Ba (−), 1.57 eV for the Ta vacancy (5−), 1.02 eV for interstitial O (2−), 2.18 eV for O on Ba (4−), 1.67 eV for O on Na (3−), 4.55 eV for O on Ta (7−), 5.69 eV for O on Ta (6−, spin 1/2), 3.21 eV for Na on Ta (3−, spin 1/2), 4.28 eV for the Ta vacancy (4−, spin 1/2), 6.69 eV for O on Ta (5−), 4.40 eV for O on Ba (3−, spin 1/2), 3.86 eV for O on Na (2−, spin 1/2), 9.31 eV for O on Ta (4−, spin 1/2), 7.92 eV for Ta on O (3−), 6.39 eV for O on Ba (2−), 3.63 eV for interstitial O (−, spin 1/2), 11.96 eV for O on Ta (3−), 7.98 eV for Ta on O (2−, spin 1/2), 6.08 eV for O on Na (−), 7.21 eV for Ba on O (−, spin 1/2), 14.69 eV for O on Ta (2−, spin 1/2), 8.26 eV for Ta on O (−, spin 1), 9.66 eV for O on Ba (−, spin 1/2) and 17.86 eV for O on Ta (−, spin 1). Around the Na vacancy (−), its 6 nearest O (at first 2.45 Å away) move about 0.1 Å outwards.", "O on Na (3+), O on Ba (2+), O on Ta (3+), O on Ta (2+) and Ta on Ba (4+) are left out, since each doesn't hold that charge here, and takes electrons from the valence band or from distant atoms. Na on O (−) and Ba on O (2−) are left out, since each doesn't hold that charge here, and gives electrons to the conduction band or to distant atoms. Whether a defect holds a charge was tested only in PBEsol or r²SCAN, so a state that is left out might be held with the Fermi level between r²SCAN's band edge and HSE06's. The n-type limit lies beyond r²SCAN's own band edge, so such a state could pin the Fermi level sooner. A hole or an electron in a wide orbital that is made of a band's own states is taken to move with that band's edge from r²SCAN to HSE06. The formation energies above include that change, which is 1.04 eV for Ba on O (−, spin 1/2)."]}, "run_times": {"this_property": ["Our DFT code, r²SCAN single point (22 atoms, 32 k-points): 14 s on 4 vCPUs (Intel Xeon).", "Our DFT code, HSE06 single point with band energies (22 atoms, 3×3×3 k-mesh, bands at 1 k-point): 92 s on 16 vCPUs (Intel Xeon).", "Our DFT code, r²SCAN single point with band energies (22 atoms, 54 k-points, bands at 4 k-points): 16 s on 4 vCPUs (Intel Xeon).", "Our DFT code, r²SCAN DFPT Γ-point phonons, permittivity and Born charges with their ground state (22 atoms, 32 k-points, further k-points of its own for the field's response): 48 s on 16 vCPUs (AMD EPYC).", "pydefect, finite-size charge corrections, 156 runs: 1 to 7 s each on 4 vCPUs, summing to 6.4 min.", "Its runs, timed or not, include those on the perfect crystal, and any on an element, but not those behind its hull of competing phases."]}}